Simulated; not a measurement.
{"formula": "MnFeSi", "space_group": "Pnma", "property": "relaxed structure and formation energy", "method": {"name": "r²SCAN", "program": "dft", "known_error": "On magnetic metals in our tests, it missed measured formation enthalpies by 0.08 eV per atom and volumes by 2% on average. Its competing phases and elements may have used any of our builds. Put on one zero, their energies agreed within 0.13 meV per atom in nine of ten, but about one magnetic run in fifty ended in another state."}, "notes": ["A learned potential took the relaxation's first steps, and DFT finished it. No distortion of lower symmetry was looked for, except any that an order of spins or orbitals brings, so the crystal may be unstable against one.", "The hull is built from a list of measured and predicted phases of these elements, in the same method. Most of those were relaxed by a learned potential and then loosely by DFT, which in a few left the potential's cell as it was.", "In our tests the cohesive energies of 22 transition metals missed by 0.4 eV per atom on average, and a compound carries its elements' errors in proportion.", "The states at the Fermi level are averaged over about 0.1 eV.", "The formation energy is relative to antiferromagnetic δ-Mn (lower in r²SCAN than its usual form), ferromagnetic bcc Fe and diamond Si.", "r²SCAN puts the magnetic metals Cr, Fe and Co too low in energy beside many of their compounds, so one that has been made can seem unstable, most of all where that element is among its competing phases. In our tests, the formation energies of CoSb, Co₂P, Zr₂Co, HfCo₂, FeGe, FeSi and Cr₃Si lay about 0.1 to 0.2 eV per atom above measured ones, but those of Pt's alloys with Cr or Fe (CrPt₃, FePt, FePt₃ and Fe₃Pt) lay about as far below.", "r²SCAN can give a metal moments that are too large, or that the real one lacks, and can choose the wrong order.", "r²SCAN's large moments on Mn made several metals' volumes over 5% too large in our tests."], "caution": "Some of these results are doubtful; see the notes after them.", "values": {"formation_energy_eV_per_atom": -0.352, "energy_above_hull_meV_per_atom": 0, "cohesive_energy_eV_per_atom": 4.54, "band_gap_eV": 0.0, "states_at_fermi_level_per_eV_per_atom": 0.29, "unenhanced_sommerfeld_coefficient_mJ_per_K2_per_mol_of_atoms": 0.68, "density_g_per_cm3": 6.28, "volume_Å3_per_atom": 12.24, "magnetic_order": "ferromagnetic", "kind_of_order_is_decided_in_this_method": true, "net_moment_μB_per_formula_unit": 5.04, "dimensions_of_bonding": 3, "is_polar": false, "nearest_neighbours_Å": {"Fe–Si": 2.3, "Mn–Si": 2.48}, "neighbours": {"Mn": "5 Si (2 at 2.48, 2 at 2.50 and 1 at 2.55 Å), 4 Fe (2 at 2.68 and 2 at 2.76 Å) and 2 Mn at 2.95 Å", "Fe": "4 Si (2 at 2.30, 1 at 2.32 and 1 at 2.43 Å), 2 Fe at 2.48 Å and 4 Mn (2 at 2.68 and 2 at 2.76 Å)", "Si": "4 Fe (2 at 2.30, 1 at 2.32 and 1 at 2.43 Å) and 5 Mn (2 at 2.48, 2 at 2.50 and 1 at 2.55 Å)"}, "shortest_distances_of_other_pairs_Å": {"Si–Si": 3.16}, "lowest_mixture_of_other_formulas": [{"formula": "Mn3Fe2Si3", "space_group": "P6_3/mcm", "share_of_atoms": 0.825, "formation_energy_eV_per_atom": -0.366, "structure_is_from": "OQMD"}, {"formula": "Fe8Si", "space_group": "C2/m", "share_of_atoms": 0.143, "formation_energy_eV_per_atom": -0.115, "structure_is_from": "our own calculations"}, {"formula": "Mn3Si", "space_group": "I4/mmm", "share_of_atoms": 0.032, "formation_energy_eV_per_atom": -0.283, "structure_is_from": "our own calculations"}], "energy_above_that_mixture_meV_per_atom": -24}, "structure": {"cell": {"a": 6.325, "b": 3.16, "c": 7.346}, "sites": [["Mn", "4c", 0.0483, 0.25, 0.164], ["Fe", "4c", 0.1291, 0.25, 0.5678], ["Si", "4c", 0.2522, 0.25, 0.8652]], "relaxed_in": "r²SCAN", "before_relaxation": {"source": "a calculated one from the Open Quantum Materials Database", "space_group": "Pnma", "cell": {"a": 5.464, "b": 3.708, "c": 6.922}, "sites": [["Mn", "4c", 0.0364, 0.25, 0.1901], ["Fe", "4c", 0.1674, 0.25, 0.5554], ["Si", "4c", 0.2561, 0.25, 0.8764]]}}, "notes_on_the_results": {"notes": ["The crystal's relaxation moved far from the starting structure.", "Another structure of this formula, one from Alexandria in space group P3m1, lies 133 meV per atom above the crystal.", "Its electrons could fill whole bands, but these overlap the next by at least 1.29 eV."]}, "run_times": {"relaxation_and_ground_state": ["The learned potential PET-OMat, first guess at the structure, which DFT may not use (12 atoms): 11 s on 4 vCPUs (AMD EPYC).", "r²SCAN single point, 7 runs (12 atoms, spin-polarised): from 12 s (72 k-points) to 39 s (288 k-points, light settings) on 4 vCPUs (AMD EPYC), summing to 3.2 min.", "r²SCAN single point, 27 runs (spin-polarised): from 7 s (12 atoms, 300 k-points, light settings) to 24 s (12 atoms, 320 k-points, light settings) on 16 vCPUs (AMD EPYC), summing to 6.5 min.", "r²SCAN relaxation, 7 runs (spin-polarised): from 10 s (12 atoms, 280 k-points, 2 steps) to 83 s (24 atoms, 150 k-points, 13 steps) on 16 vCPUs (AMD EPYC), summing to 3.5 min.", "r²SCAN single point with band energies (12 atoms, 600 k-points, bands at 282 k-points, spin-polarised): 31 s on 16 vCPUs (AMD EPYC).", "Together these used 3.0 vCPU-hours."]}}